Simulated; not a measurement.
{"formula": "Sb2Si3O9", "space_group": "P6_3/m", "property": "large polarons", "method": {"name": "r²SCAN+rVV10, by Fröhlich's model and Feynman's solution of it, from the band masses, the Born charges and the vibrations at Γ, with the response to a field in r²SCAN", "program": "dft", "known_error": "In our tests on six simple semiconductors and halides, the electrons' coupling lay within 20% of the value that follows from measurements in five (listed by Devreese, arXiv:cond-mat/0004497) and was half of it in CuCl (whose measured phonon we took from memory), and holes, edges of d or f bands and compounds of Pb, Bi or Po weren't tested."}, "notes": ["Spin–orbit coupling is left out. Where an edge is made of the levels of Sb, other than s levels, it can change that carrier's mass severalfold, and the other values change with the mass.", "Masses are in electron masses, at the polar phonons' energy from each band edge, and α is the Fröhlich coupling. The model leaves out short-range forces, which can trap a carrier whatever its α.", "The remaining notes are on the crystal's structure and ground state.", "The gap in r²SCAN+rVV10 is typically 20 to 30% too narrow, by our tests."], "caution": "Some of these results are doubtful; see the notes after them.", "values": {"electron_frohlich_coupling": 3.66, "electron_polaron_binding_meV": 275, "electron_polaron_mass_m_e": 4.5, "hole_frohlich_coupling": 3.41, "hole_polaron_binding_meV": 256, "hole_polaron_mass_m_e": 3.8, "mean_longitudinal_polar_phonon_meV": 71}, "structure": {"cell": {"a": 6.879, "c": 9.147}, "sites": [["Sb", "4f", "1/3", "2/3", 0.0188], ["Si", "6h", 0.2799, 0.0753, 0.25], ["O", "6h", 0.0656, 0.8189, 0.25], ["O", "12i", 0.0995, 0.678, 0.6038]], "relaxed_in": "r²SCAN+rVV10", "starting_structure": "a calculated one from the Materials Project"}, "ground_state": {"method": "r²SCAN+rVV10", "program": "dft", "energy_above_hull_meV_per_atom": 0, "magnetic_order": "none"}, "notes_on_the_results": {"notes": ["ε∞ is 3.23 and ε₀ is 7.56, and 1/ε∞ − 1/ε₀, as a mean over directions, is 0.176. The longitudinal polar modes that screen most lie between 28 and 139 meV. One mean stands for them only roughly.", "Electrons, at K: the conductivity mass is 1.6, and α uses ⟨√m⟩² = 2.0. Summed over the polar modes, α is 3.66, and with a mean phonon of 71 meV the length √(ħ/2mω) is 5.1 Å. The polaron is bound by 275 meV, and its mass is 4.5. With the band's anisotropy, the coupling adds to the polaron's mass, to first order, as α = 4.60 would in a round band. By direction and band, the masses run from about 0.74 to 4.2 or more, so one mass stands for them only roughly. So heavy a carrier, with so short a length, may really be a small polaron, which this model doesn't describe.", "Holes, at Γ: the conductivity mass is 1.7, and α uses ⟨√m⟩² = 1.8. Summed over the polar modes, α is 3.41, and with a mean phonon of 71 meV the length √(ħ/2mω) is 5.5 Å. The polaron is bound by 256 meV, and its mass is 3.8. So heavy a carrier, with so short a length, may really be a small polaron, which this model doesn't describe.", "Each band within 0.12 eV of an edge is calculated out to 0.4 Å⁻¹ from it, and interpolated smoothly between the calculated directions. The conductivity mass is from the carriers' mean squared speed in those bands, by Boltzmann's weights. Their kT is set to two fifths of the phonons' energy, so that a parabolic band's current would be carried at that energy.", "For the coupling and the range of masses, a band is taken as a parabola in each direction, which understates α and the polaron's mass where it flattens further out. Where it doesn't reach the phonons' energy, the parabola is fitted where it comes nearest to that, and is rough. In the coupling, a split-off band counts by its Boltzmann factor at 300 K, or is left out if it's over 0.04 eV away and flat in some direction. A polaron's mass is the conductivity mass times the factor that Feynman's whole solution gives for the ellipsoid that best fits its band."]}, "run_times": {"this_property": ["r²SCAN+rVV10 finite-difference Γ-point phonons with their ground state (28 atoms, 48 k-points): 1.7 min on 16 vCPUs (AMD EPYC).", "r²SCAN DFPT permittivity and Born charges with their ground state (28 atoms, 48 k-points, further k-points of its own for the field's response): 4 s on one H100 GPU.", "r²SCAN+rVV10 single point with band energies, 2 runs (28 atoms, 48 k-points): 10 s (bands at 49 k-points) and 14 s (bands at 70 k-points) on 16 vCPUs (AMD EPYC).", "Together these used 34 vCPU-minutes and 4 s of an H100."]}}